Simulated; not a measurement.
{"formula": "CaRu4B4", "space_group": "P4_2/n", "property": "plasma frequency and Fermi velocity", "method": {"name": "r²SCAN", "program": "The DFT code and BoltzTraP2 26.3.1", "known_error": "In our tests on 28 metals, its plasma frequencies missed the measured ones by 13% in the median and were mostly too high, most of all in the magnets Fe and FeSn, at 1.7 and 2.6 times the measured."}, "notes": ["BoltzTraP2 interpolated the bands from 946 irreducible k-points. The sums over the Fermi surface are at 300 K, without spin–orbit coupling. The plasma frequency is Drude's, unscreened. All electrons are taken to have one mean free path λ, which isn't calculated. Correlations that make electrons heavier are left out."], "values": {"plasma_frequency_eV": 2.22, "rms_fermi_velocity_1e5_m_per_s": 1.71, "resistivity_times_mean_free_path_1e-16_ohm_m2": 19.0, "lowest_plasma_frequency_eV": 1.98, "highest_plasma_frequency_eV": 2.62, "resistivity_times_mean_free_path_along_best_axis_1e-16_ohm_m2": 14.9, "resistivity_times_mean_free_path_along_worst_axis_1e-16_ohm_m2": 22.0}, "structure": {"origin_choice": 2, "cell": {"a": 7.393, "c": 4.057}, "sites": [["Ca", "2a", 0.25, 0.25, 0.25], ["Ru", "8g", 0.1084, 0.6373, 0.1365], ["B", "8g", 0.0487, 0.9195, 0.1376]], "relaxed_in": "r²SCAN", "starting_structure": "a calculated one from the Alexandria database"}, "ground_state": {"method": "r²SCAN", "program": "dft", "energy_above_hull_meV_per_atom": 18, "magnetic_order": "none"}, "notes_on_the_results": {"notes": ["The plasma frequency is 1.98 eV in the ab plane and 2.62 along c, with a root mean square of 2.22. On their own k-mesh, these sums have 0.79 states per eV and atom at the Fermi level.", "The resistivity times λ is 22.0 × 10⁻¹⁶ Ω m² in the ab plane and 14.9 along c, with a harmonic mean of 19.0."]}, "run_times": {"this_property": ["r²SCAN single point with band energies, 7 runs (18 atoms, 192 k-points): from 10 s (bands at 56 k-points) to 38 s (bands at 946 k-points) on 16 vCPUs (AMD EPYC), summing to 2.3 min.", "BoltzTraP2, band interpolation and Boltzmann transport, 4 runs (18 atoms): from 3 s (8 bands, 56 irreducible k-points) to 11 s (9 bands, 946 irreducible k-points) on 4 vCPUs (AMD EPYC), summing to 23 s.", "Together these used 39 vCPU-minutes."]}}